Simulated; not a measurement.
{"formula": "Cu(NH3)2Cl2", "space_group": "Cmcm", "property": "band gap", "method": {"name": "HSE06, without phonons or spin–orbit coupling", "program": "dft", "known_error": "In our tests on 44 magnetic insulators of 3d metals, HSE06 missed the measured gap, mostly an edge of absorption, by 0.7 eV on average, and was usually too wide."}, "notes": ["Whether the gap is direct is judged in the zone of the magnetic cell, which is twice as large as the crystal's primitive cell and folds its bands.", "Excitations within a partly filled d shell can absorb light far below this gap.", "The remaining notes are on the crystal's structure and ground state.", "r²SCAN binds monovalent Cu in halides too weakly against divalent Cu and the metal, by 0.3 to 0.5 eV for each Cu atom in our tests against measurement. So it makes the real CuCl, CuBr and CuI unstable, and halides with less Cu too stable.", "r²SCAN+rVV10 can choose the wrong magnetic order, or give one to a crystal that really has none."], "structure": {"cell": {"a": 7.608, "b": 10.649, "c": 5.683}, "sites": [["Cu", "4c", 0, 0.1099, 0.25], ["N", "8g", 0.2423, 0.6092, 0.25], ["H", "8g", 0.1956, 0.5193, 0.25], ["H", "16h", 0.1907, 0.3472, 0.6056], ["Cl", "4c", 0, 0.3337, 0.25], ["Cl", "4c", 0, 0.888, 0.25]], "relaxed_in": "r²SCAN+rVV10", "starting_structure": "a measured one from the Crystallography Open Database"}, "values": {"band_gap_eV": 3.34, "gap_type": "indirect", "least_direct_gap_eV": 3.45, "sizes_of_the_largest_moments_within_atomic_spheres_μB": {"Cu": 0.69}}, "ground_state": {"method": "r²SCAN+rVV10", "program": "dft", "energy_above_hull_meV_per_atom": 30, "band_gap_eV": 1.25, "magnetic_order": "antiferromagnetic"}, "run_times": {"this_property": ["HSE06 single point with band energies (44 atoms, 18 k-points, bands at 9 k-points, spin-polarised): 84 s on 16 vCPUs (AMD EPYC)."]}}